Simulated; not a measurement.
{"title": "an adsorbed TaBr₄ taking Br from the terrace, and leaving as TaBr₅, on Ta(110) with 1 Br on the cell's terrace", "sort": "a metal adatom's uptake of a ligand, and its desorption", "process": "chemical etching, by neutral molecules or atoms in a vacuum, with no ions, light or solvent", "equation": "*TaBr₄ + *Br → TaBr₅(g)", "notation": "A star marks an atom or group that is bound to the metal, and (g) one molecule in the gas. The adatom is written with every ligand that touches it, whether or not that also touches the terrace.", "surface": "Ta(110), with one Ta adatom as *TaBr₄, and 1 further Br on the terrace in each cell (0.8 per nm²). A learned potential relaxed 240 arrangements, and DFT 3 of the lowest that have just those ligands on the adatom, a further Br near it and a whole terrace. The lowest that kept those ligands and the terrace in DFT is used, and another form may be lower.", "series": [{"series": "A metal's adatom takes a ligand from the terrace and desorbs (the element that it takes: Br; the atoms of that element that it already has: 4; its other ligands, which are O atoms: 0; the atoms of that element on the cell's terrace: 1)", "what_changes": "the metal and its face", "here": "Ta on Ta(110)"}, {"series": "A metal's adatom takes a ligand from the terrace and desorbs (the metal and its face: Ta on Ta(110); the atoms of that element that it already has: 4; its other ligands, which are O atoms: 0; the atoms of that element on the cell's terrace: 1)", "what_changes": "the element that it takes", "here": "Br"}, {"series": "A metal's adatom takes a ligand from the terrace and desorbs (the metal and its face: Ta on Ta(110); the element that it takes: Br; its other ligands, which are O atoms: 0; the atoms of that element on the cell's terrace: 1)", "what_changes": "the atoms of that element that it already has", "here": 4}, {"series": "A metal's adatom takes a ligand from the terrace and desorbs (the metal and its face: Ta on Ta(110); the element that it takes: Br; the atoms of that element that it already has: 4; its other ligands, which are O atoms: 0)", "what_changes": "the atoms of that element on the cell's terrace", "here": 1}], "method": {"slab": "The slab was cut from the bulk crystal, with 4 atomic layers. The lowest 2 are held at the bulk's places. For this record DFT relaxed all but the 32 held atoms of the slab's 70 (Ta₆₅Br₅), in a periodic cell of 11.41 by 11.41 Å at 109° (1.23 nm²) that is 22.5 Å high.", "dft": "Plane-wave PAW DFT, with a cutoff of 510 eV (around which the plane waves fade out), a 3×3 mesh of k-points shifted from Γ by 0.5 and 0.5 of a step, Gaussian smearing of 0.2 eV and a dipole correction. Each gas is one molecule in a box, at the same cutoff. Structures were converged on r²SCAN+rVV10's own forces, to 0.03 eV/Å unless a doubt says otherwise, by our optimiser, in which a learned potential only chooses the next point. Each energy is then a single point with a search for lower electronic states, magnetic ones included. The values in rev-vdW-DF2 and RPBE are such single points on r²SCAN+rVV10's structures, and not those methods' own minima or saddles. RPBE has no dispersion term, so can put a state that dispersion binds, as it does a large adsorbed molecule, far too high.", "search": "Paths were searched with the potential PET-MAD (PET-MAD-S 1.6, learned from r²SCAN without spin), with D3(BJ) added. From 2 choices of reacting atoms it relaxed 240 poses with the bonds half made, tried to climb from 0 of them to saddles, and drove the bonds from 78 other starts, and found 0 paths. The choices were of these sorts: with Br pulled along the terrace; with Br pulled off the terrace. A path, or another reaction altogether, may exist. Beside those counts, a second search from 20 new starts, with another learned potential, offered DFT no further path.", "zero_point_terms": "They are harmonic, from the vibrations of 9 atoms at and around the reacting bonds, with all the others held."}, "known_errors": ["This sort of step hasn't been checked against measurements. In a related check of 14 measured bonds of H, O, Cl and I atoms to metals, r²SCAN+rVV10 overbound by a mean 12% (28% in the four with a halogen), where RPBE erred by 5%.", "In 25 such steps whose site and path were searched again, from other seeds and harder, the barrier moved by a mean 0.09 eV (16%). It fell by 0.1 to 0.2 eV in four, and rose by 0.1 to 0.5 eV in six. ", "Energies are electronic ones, extrapolated to no smearing, with no zero-point, thermal or entropy terms and no spin–orbit coupling. They hold for this slab and coverage, and the slab's size wasn't varied for this case.", "The adatom stands for one that a step edge, an ion or earlier etching has supplied, and the cost of making it isn't included. Real metals often etch through a thicker reacted layer, or as dimers and trimers, which weren't calculated."], "doubts": ["Some of these results are doubtful; see the notes after them."], "reacting_bonds": {"mechanism_searched": "The adatom binds one more Br, which may also stay bound to the terrace. The path ends at the adsorbed TaBr₅, if that has a minimum, and the desorption is then given only as an energy.", "bonds_to_form": ["Ta65–Br70"], "bonds_free_to_break_or_stay": ["Ta64–Br70", "Ta60–Br70", "Ta59–Br70"]}, "outcome": "No path for this step was found, so the barrier is unknown. The search ended thus: “The search with the potential found no path.” The product is the lowest that a separate search with the potential found, relaxed by DFT.", "values": [{"quantity": "barrier", "definition": "No path was found.", "eV": null}, {"quantity": "reaction energy", "definition": "The energy of the products apart less that of the surface before the step. It's negative where the step releases energy.", "eV": {"r²SCAN+rVV10": 7.48, "rev-vdW-DF2": 6.4, "RPBE": 3.96}, "agreement": "The slab's 2 methods with dispersion agree on the sign, and span 1.08 eV, or 14% of r²SCAN+rVV10's value. RPBE, without dispersion, has the same sign as r²SCAN+rVV10.", "zero_point_term_to_add_eV": {"r²SCAN+rVV10": -0.02}}, {"quantity": "reaction energy to the lowest adsorbed product found", "definition": "The energy of the lowest adsorbed product of a separate search, to which no path was calculated, less that of the surface before the step. In it the adatom is on 4 terrace atoms, and has Br at 2.55 Å (clear of the terrace), Br at 2.72 Å (on 3 terrace atoms), Br at 2.72 Å (on 3 terrace atoms), Br at 2.72 Å (on 3 terrace atoms) and Br at 2.73 Å (on 3 terrace atoms).", "eV": {"r²SCAN+rVV10": 0.74, "rev-vdW-DF2": 0.73, "RPBE": 0.5}, "agreement": "The slab's 2 methods with dispersion agree on the sign, and span 0.01 eV, or 1% of r²SCAN+rVV10's value. RPBE, without dispersion, has the same sign as r²SCAN+rVV10."}, {"quantity": "desorption energy from the lowest adsorbed product found", "definition": "The energy of the products apart less that of this adsorbed product. No barrier to it was searched for.", "eV": {"r²SCAN+rVV10": 6.75, "rev-vdW-DF2": 5.68, "RPBE": 3.46}, "agreement": "The slab's 2 methods with dispersion agree on the sign, and span 1.07 eV, or 16% of r²SCAN+rVV10's value. RPBE, without dispersion, has the same sign as r²SCAN+rVV10."}], "states": {"about": "All of these are r²SCAN+rVV10's, unless a key names another method. An atom's number is its place in the cell, and a bonded neighbour is any atom within about 1.3 times the sum of the covalent radii, which at a saddle can be a mere contact. Energies count from the surface before the step, with any arriving gas far away. Where a molecule has no bound empty level, its LUMO is a state of its box. A d band's centre is taken from 10 eV below the Fermi level to 5 eV above. The dipole is the whole cell's, and is positive where its positive end is on top.", "in_order": [{"state": "the surface before the step", "is": "a minimum", "energy_eV": 0.0, "lengths_Å": {"Ta65–Br70": 5.13, "Ta64–Br70": 2.69, "Ta60–Br70": 2.77, "Ta59–Br70": 2.68}, "bonded_neighbours_Å": {"Ta59": "Br70 2.68, 10 Ta at 2.76 to 3.45", "Ta60": "Br70 2.77, 10 Ta at 2.80 to 3.28", "Ta64": "Br70 2.69, Br68 2.74, 10 Ta at 2.77 to 3.45", "Ta65": "Ta49 2.66, Ta61 2.67, Ta50 2.71, Ta62 3.46, Br67 2.78, Br66 2.82, Br68 2.90, Br69 2.98", "Br70": "Ta59 2.68, Ta64 2.69, Ta60 2.77"}, "bader_charges_e": {"Ta59": 0.05, "Ta60": 0.08, "Ta64": 0.22, "Ta65": 0.45, "Br70": -0.65}, "work_function_eV": 3.9, "d_band_centres_from_the_fermi_level_eV": {"Ta59": 0.53, "Ta60": 0.6, "Ta64": 0.51, "Ta65": 0.46}, "dipole_e_Å": 0.76}, {"state": "the surface after the step", "is": "a minimum", "bonded_neighbours_Å": {"Ta59": "10 Ta at 2.78 to 3.29", "Ta60": "10 Ta at 2.78 to 3.29", "Ta64": "10 Ta at 2.78 to 3.29"}, "bader_charges_e": {"Ta59": -0.13, "Ta60": -0.13, "Ta64": -0.13}, "work_function_eV": 4.98, "dipole_e_Å": 0.04}, {"state": "the leaving gas", "is": "a molecule of TaBr₅", "lengths_Å": {"Ta65–Br70": 2.48}, "bonded_neighbours_Å": {"Ta65": "Br69 2.42, Br66 2.42, Br68 2.42, Br67 2.48, Br70 2.48", "Br70": "Ta65 2.48"}, "bader_charges_e": {"Ta65": 2.28, "Br70": -0.48}, "homo_lumo_gap_eV": {"r²SCAN+rVV10": 2.98}}]}, "structures": {"about": "Positions in Å of the reacting groups and the atoms that hold them, with the vacuum along +z. The minima and saddles are r²SCAN+rVV10's. The slab is periodic in its plane, so two bonded atoms may be printed a cell apart.", "the surface before the step": "Ta49 3.84 5.34 12.93; Ta50 2.93 8.07 12.86; Ta51 1.91 10.78 12.95; Ta52 4.84 2.60 12.94; Ta53 6.76 5.33 12.93; Ta54 5.78 8.13 12.94; Ta57 -1.94 5.32 12.93; Ta59 -0.08 -0.08 12.97; Ta60 -0.99 2.67 12.90; Ta61 0.96 5.31 12.83; Ta62 -0.02 8.10 13.03; Ta64 1.92 2.73 13.06; Ta65 2.33 6.35 14.87; Br66 -0.48 6.25 15.06; Br67 1.59 9.01 15.11; Br68 3.41 3.67 15.15; Br69 5.30 6.51 15.04; Br70 0.45 1.58 15.00", "the surface after the step": "Ta49 -3.80 -5.38 12.88; Ta50 -4.75 -2.69 12.89; Ta51 5.70 0.00 12.89; Ta52 4.75 2.69 12.89; Ta53 -0.95 -5.38 12.89; Ta54 -1.90 -2.69 12.88; Ta57 1.90 -5.38 12.89; Ta59 0.00 0.00 12.88; Ta60 -0.95 2.69 12.89; Ta61 0.95 5.38 12.89; Ta62 3.80 -2.69 12.89; Ta64 1.90 2.69 12.88"}, "notes_on_the_results": {"doubts": ["The program warned of the electronic state or energy of the lowest adsorbed product (density in vacuum)."]}, "run_times": ["search for an adatom's site with the learned potential PET-MAD and D3(BJ), 2 runs (70 atoms): 296 to 601 s each on 16 vCPUs (Intel Xeon).", "r²SCAN+rVV10 relaxation, with the learned potential PET-MAD choosing the steps, 6 runs (64 to 70 atoms): 192 to 694 s each on 16 vCPUs (AMD EPYC, AMD EPYC 9755, Intel Xeon, Intel Xeon 6975P-C).", "r²SCAN+rVV10 single point, with a search for lower electronic states, 6 runs (64 to 70 atoms): 1,283 to 3,885 s each on 16 vCPUs (AMD EPYC, Intel Xeon, Intel Xeon 6975P-C).", "r²SCAN+rVV10 relaxations of a molecule in the DFT code, from several shapes and spins (6 atoms): 115 s on 8 vCPUs (AMD EPYC 9755).", "search for the step's paths with the learned potential PET-MAD and D3(BJ), 2 runs (70 atoms): 399 to 1,650 s each on 16 vCPUs (AMD EPYC, Intel Xeon).", "starts for a second search with the learned potential PET-MAD and D3(BJ), 2 runs (70 atoms): 279 to 290 s each on 8 vCPUs (AMD EPYC).", "searches for saddles and their ends with a learned potential, and not DFT, 2 runs (70 atoms): 11 to 21 s each on one shared H100.", "search for the lowest product with the learned potential PET-MAD and D3(BJ) (70 atoms): 70 s on 16 vCPUs (Intel Xeon).", "r²SCAN+rVV10 relaxation of a molecule in the DFT code, with the learned potential PET-MAD choosing the steps, 2 runs (6 atoms): 88 to 92 s each on 8 vCPUs (Intel Xeon).", "r²SCAN+rVV10 single point of a molecule in the DFT code, with a search for lower electronic states, 2 runs (6 atoms): 46 to 88 s each on 8 vCPUs (AMD EPYC 9755, Intel Xeon).", "rev-vdW-DF2 single point of a molecule in the DFT code, with a search for lower electronic states (6 atoms): 57 s on 8 vCPUs (Intel Xeon).", "RPBE single point of a molecule in the DFT code, with a search for lower electronic states (6 atoms): 34 s on 8 vCPUs (Intel Xeon).", "rev-vdW-DF2 single point, with a search for lower electronic states, 3 runs (64 to 70 atoms): 503 to 1,250 s each on 16 vCPUs (AMD EPYC, Intel Xeon).", "RPBE single point, with a search for lower electronic states, 3 runs (64 to 70 atoms): 727 to 1,664 s each on 16 vCPUs (AMD EPYC, Intel Xeon).", "r²SCAN+rVV10 force constants by finite differences in the DFT code, 2 runs (64 to 70 atoms): 1,712 to 5,161 s each on 16 vCPUs (Intel Xeon).", "r²SCAN+rVV10 force constants by finite differences in the DFT code (6 atoms): 355 s on 8 vCPUs (Intel Xeon)."]}